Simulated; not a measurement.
{"material": "amorphous Si₆₄N₂₁H₈O₇ at 2.140 g/cm³", "family": "covalent amorphous films", "design": {"base": "Si", "second": "N", "second_percent": 21, "third": "H", "third_percent": 8, "fourth": "O", "fourth_percent": 7, "packing": 85}, "nominal_atomic_percent": {"H": 8.0, "N": 21.0, "O": 7.0, "Si": 64.0}, "method": "Learned potentials (NEPs) cooled 6 melts of about 107 atoms (starting temperature 3200 to 3700 K) at 7.4 to 30 K/ps, at the design's density. Of several coolings of each, the amorphous one of lowest energy was annealed by the learned potential PET-MAD. The amorphous ones were 6 from NEP89. r²SCAN+rVV10 then relaxed each glass's atoms at 0 K. Springs hindered gas molecules from forming while it was hot, and where there is Si they also hinder any O from bonding to C or H. The density is an input. So fast a quench leaves far more dangling bonds than a real film has, and the composition may really crystallise or unmix. VASP then calculated the cells in r²SCAN+rVV10 at one k-point, without spin. A learned potential proposes how the ions follow a strain or a field, and directions in which it slides are pinned. That can leave one cell's modulus a fifth too high. The moduli are Voigt's averages, an upper bound. Neighbours are counted within 0.4 Å of the sum of their covalent radii but not across four-membered rings, and their means are over the atoms other than hydrogen. The mean bond length averages each kind of bond's median, and leaves out bonds to hydrogen. The formation energy is from the elements' crystals and molecules, with no correction. The electrons' responses are plain r²SCAN's. The spectrum is of independent electrons on a finer mesh, with the empty bands raised by HSE06's shift. The index is at 633 nm, from ε∞ in a finite field, with that spectrum's dispersion.", "check_against_measurements": {"summary": "Against measurements on deposited films, at their measured densities, this method's mean error, and its root-mean-square error in a change, were: Young's modulus 15% high and 31% (9 cases, and 4 with no value); index 31% high and 76% (10 cases, and 7 with no value); dielectric constant κ 4% low and 23% (13 cases, and 1 with no value). Over amorphous materials of all sorts, they were 1% high and 2% for 50 bond lengths, and 1% high and 13% for 53 coordination numbers. The index did no better than predicting no change. No formation energy or thermal conductivity was compared.", "properties": {"Young's modulus": {"bar": "missed, with an error in a change of 31%, against a bar of 22% and 143% for predicting no change", "least_change_taken_as_resolved": "37%"}, "dielectric constant κ": {"bar": "missed, with an error in a change of 23%, against a bar of 15% and 40% for predicting no change", "least_change_taken_as_resolved": "27%"}, "mean bond length": {"bar": "missed, with an error in a change of 2.7% among films, against a bar of 2% and 22% for predicting no change", "least_change_taken_as_resolved": "4%"}, "mean coordination number": {"bar": "missed, with an error in a change of 13% (15% among films), against a bar of 10% and 69% for predicting no change", "least_change_taken_as_resolved": "17%"}}, "failed": {"refractive index": "an error in a change of 76%, against a bar of 3.5% and 18% for predicting no change"}}, "density_g_per_cm3": {"mean": 2.14, "standard_error": 0.0, "cells": 6}, "youngs_modulus_gpa": {"mean": 95.953, "standard_error": 2.532, "cells": 6}, "refractive_index": {"mean": 2.992, "standard_error": 0.064, "cells": 2}, "static_dielectric_constant": {"mean": 12.683, "standard_error": 1.665, "cells": 2}, "mean_coordination": {"mean": 3.575, "standard_error": 0.011, "cells": 6}, "mean_bond_length_angstrom": {"mean": 2.082, "standard_error": 0.004, "cells": 6}, "formation_energy_ev_per_atom": {"mean": -0.478, "standard_error": 0.01, "cells": 6}, "pressure_gpa": {"mean": -3.072, "standard_error": 0.538, "cells": 6}, "neighbours": {"H": {"N": {"number": 0.157, "median_distance_angstrom": 1.018}, "Si": {"number": 0.843, "median_distance_angstrom": 1.489}}, "N": {"H": {"number": 0.059, "median_distance_angstrom": 1.018}, "Si": {"number": 2.926, "median_distance_angstrom": 1.757}}, "O": {"Si": {"number": 2.0, "median_distance_angstrom": 1.64}}, "Si": {"H": {"number": 0.105, "median_distance_angstrom": 1.489}, "N": {"number": 0.963, "median_distance_angstrom": 1.757}, "O": {"number": 0.22, "median_distance_angstrom": 1.64}, "Si": {"number": 2.654, "median_distance_angstrom": 2.391}}}, "notes_on_the_results": {"remarks": ["Cell 3 gave no response to a field. Its gap in r²SCAN is under 0.25 eV, which is too narrow for a finite field.", "Cell 4 gave no response to a field. Its ε∞ was very uneven or far too large, as a level in the gap can make it, and is left out.", "HSE06's highest filled and lowest empty levels at Γ, which may be a defect's, lie 0.78, 0.47, 0.52, 0.24 eV apart in the cells. It puts the six levels on each side of the gap 0.40 eV further apart, on average, than r²SCAN does.", "The cells' own indices are 3.057, 2.930.", "These cells' mean spectrum absorbs at the index's wavelength (α is about 90,000 cm⁻¹), so that figure is the real part."]}, "run_times": ["melt and quenches on learned NEPs in LAMMPS, and an anneal on PET-MAD-S 1.6, 6 runs (103 to 110 atoms): 3,608 to 4,240 s each on 4 vCPUs (AMD EPYC).", "r²SCAN+rVV10 relaxation in VASP, 6 runs (103 to 110 atoms): 447 to 1,241 s each on 16 vCPUs (AMD EPYC).", "r²SCAN response to a field in VASP, 3 runs (103 to 110 atoms): 983 to 1,303 s each on 16 vCPUs (AMD EPYC, Intel Xeon).", "r²SCAN response to a field in VASP (again, by damped steps, as the Born charges had missed their sum rule), 3 runs (103 to 110 atoms): 4,508 to 7,379 s each on 16 vCPUs (AMD EPYC, Intel Xeon).", "r²SCAN+rVV10 force constants in VASP, 3 runs (103 to 110 atoms): 589 to 1,081 s each on 16 vCPUs (AMD EPYC, Intel Xeon).", "r²SCAN+rVV10 elastic constants in VASP, 6 runs (103 to 110 atoms): 789 to 1,378 s each on 16 vCPUs (AMD EPYC, Intel Xeon).", "HSE06 levels in VASP, 4 runs (103 to 110 atoms): 102 to 124 s each on 16 vCPUs (AMD EPYC, Intel Xeon).", "r²SCAN optical spectrum in VASP, 4 runs (103 to 110 atoms): 345 to 1,016 s each on 16 vCPUs (AMD EPYC, Intel Xeon).", "r²SCAN response to a field in VASP, with no result: 96 s on 16 vCPUs (AMD EPYC)."]}